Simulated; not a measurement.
{"material": "amorphous SiO₂/largely crystalline HfO₂ with an oxide layer of 50% Al and 50% Y", "family": "dipole layers between amorphous silica and largely crystalline hafnia", "design": {"dopant": "Y", "codopant": "Al", "share": 50}, "added_cations_1e14_per_cm2": {"Al": 3.63, "Y": 3.63}, "method": "Learned potentials made this structure. NEP89 quenched the two films, and PET-MAD relaxed them, and then, with every mass set to 25 u, melted the middle of the stack at 5000 K, held it at 3200 K for 4.5 ps, cooled it to 1400 K in 9 ps and then to 100 K, and relaxed it. r²SCAN at 500 eV (PAW, Γ point, dipole correction) then relaxed it for up to 12 steps, towards 0.12 eV/Å. Atoms tagged 0 stayed where the potentials put them, and those tagged 2 moved as one body. The undoped stacks' and crystalline oxides' values were calculated beforehand in the DFT code, with the same PAW files. A threshold shift is the vacuum step of a blank, which is the same stack with a layer of HfO₂, less this stack's.", "check_against_measurements": "This method missed its check: for six elements, differences between mean shifts were 0.32 V off, where 0.25 was allowed and predicting no change gives 0.44. That supports a large change's direction, and not its size. The other quantities are unchecked. Measured with Al alone, in other stacks: +40 mV for each 10¹⁴/cm² (Suarez-Segovia et al., IEEE Electron Device Letters), and +0.12 V for 0.56 nm of its oxide (Zheng et al., IEEE Transactions on Electron Devices, 2022). Measured with Y alone, in other stacks: −0.14 V for 0.1 nm of its oxide, and −0.22 V for 0.7 nm (Zheng et al., IEEE Transactions on Electron Devices, 2022).", "limits": "There is no silicon channel, gate metal or fixed charge, and the layer was put at the interface by hand. The potentials have no explicit long-range electrostatics. PET-MAD's energies favour large dipoles more than r²SCAN's do, so it probably exaggerates differences between layers. The slab's free faces can set its gap. The melt's height is fixed by an assumed volume for each oxide, which the added thickness mostly repeats.", "note": "This is one small glass. Its step scatters from glass to glass by 0.6 to 1.2 V, depending on the layer, so only the mean of many is a prediction. A state's shares are as the DFT code divides it among the atoms, and another division would give other shares.", "zero_of_the_shifts": "The blank only adds HfO₂ to HfO₂, which should shift nothing, yet its vacuum step lies 0.26 ± 0.05 V from that of the stack with no layer, for an unknown cause. So the zero of these shifts is unsure by about that much, and those from the blank were mostly more negative than the measured ones. This layer's mean shift is negative from the blank and positive from the stack with no layer, so the calculation doesn't show which way it moves a threshold.", "threshold_shift_of_all_cells_V": {"mean": -0.181, "standard_error": 0.07, "cells": 128, "mean_from_the_stack_with_no_layer": 0.084}, "r2SCAN": {"vacuum_step_hafnia_less_silica_eV": -0.235, "slab_gap_eV": 3.824, "highest_filled_state_shares": {"O": 0.93, "Si": 0.01, "Hf": 0.01, "Al": 0.02, "Y": 0.04}, "lowest_empty_state_shares": {"O": 0.67, "Si": 0.22, "Hf": 0.02, "Al": 0.01, "Y": 0.07}, "threshold_shift_V": -0.792, "largest_force_left_eV_per_angstrom": 0.107, "dopants": {"Al": {"effective_coordination_number": 3.95, "oxygen_bond_angstrom": 1.771, "share_of_its_oxygens_on_Si": 0.27, "share_of_its_oxygens_on_Hf": 0.53}, "Y": {"effective_coordination_number": 4.49, "oxygen_bond_angstrom": 2.208, "share_of_its_oxygens_on_Si": 0.35, "share_of_its_oxygens_on_Hf": 0.47}}, "Si_O_Si_bridges": 44, "oxygens_on_one_Si": 8, "O_O_bonds": 0}, "structure_from_the_learned_potentials": {"cell_angstrom": [10.5, 10.5, 29.0], "elements": "O Si O Si O O O O O O Si O Si O O O O Si O Si O O O Si O O Si O O O O Si Si Si O O Si O Si O O O O O O O Si Si Si O Si O Si Si O Si O O O O Si O Si Si O O O O O O Si O O Hf O O O O O O O Hf O O Hf O O Hf Hf Hf Hf O O O O O Hf O O O O O Hf O Hf Hf Hf O Hf O Hf Hf O O O Hf O Hf Hf O O O O Hf O O O O O O Hf O O Hf O O Hf O O Hf Hf O O O O Al Al Y Al O O O O Y O Al O O O O O Y O Y", "tags": "10001100010110110101101110011001111100011100111000100111100001000000010011211212221112221112221121211221212112211211211221221222211222112112221111111111111111111111", "positions_angstrom": [[1.838, 3.327, 10.412], [8.499, 0.38, 6.587], [6.005, 5.307, 8.18], [9.253, 5.872, 7.122], [6.362, 1.316, 12.696], [6.861, 3.637, 10.132], [2.183, 1.842, 8.368], [8.112, 10.235, 8.03], [0.698, 2.908, 6.448], [6.142, 8.949, 9.403], [9.8, 2.844, 7.295], [8.921, 5.212, 10.573], [1.062, 2.066, 9.584], [5.594, 0.103, 7.561], [2.139, 3.852, 13.885], [8.816, 0.562, 11.916], [1.512, 9.627, 8.037], [6.448, 8.24, 10.817], [10.091, 1.973, 8.631], [9.122, 6.735, 10.019], [4.214, 4.181, 9.617], [7.318, 10.379, 5.575], [6.844, 0.82, 10.062], [3.018, 4.454, 10.667], [6.541, 9.473, 11.93], [7.854, 5.862, 6.29], [1.434, 7.113, 6.273], [0.286, 10.089, 13.296], [2.557, 8.31, 10.033], [1.994, 0.681, 6.008], [9.397, 4.352, 7.661], [1.293, 8.737, 13.784], [10.388, 0.885, 12.316], [0.685, 3.386, 14.39], [2.896, 5.438, 18.105], [5.223, 7.294, 11.38], [5.011, 2.874, 6.372], [5.503, 6.865, 6.072], [4.252, 7.87, 6.08], [7.912, 7.584, 10.698], [1.655, 7.851, 12.442], [0.697, 1.095, 10.884], [9.069, 6.907, 8.386], [4.816, 9.271, 5.364], [0.047, 7.321, 10.482], [2.222, 5.845, 10.688], [5.233, 5.933, 12.327], [2.5, 8.381, 8.428], [2.096, 2.129, 6.764], [8.59, 2.023, 6.565], [1.599, 7.322, 10.942], [5.71, 4.23, 5.791], [5.738, 3.947, 9.056], [7.741, 4.359, 11.318], [7.735, 1.581, 15.088], [7.226, 0.479, 11.616], [8.213, 3.291, 12.389], [1.685, 7.072, 7.892], [0.053, 6.23, 6.154], [9.991, 10.393, 6.281], [1.025, 9.971, 6.506], [4.062, 4.708, 12.025], [6.66, 10.376, 8.743], [6.28, 5.552, 6.578], [3.852, 8.416, 7.547], [5.303, 1.534, 5.49], [3.381, 3.003, 6.338], [5.571, 2.79, 7.917], [1.128, 8.597, 5.678], [0.026, 2.182, 13.324], [5.718, 0.02, 5.938], [2.946, 6.941, 5.587], [2.8, 2.895, 17.762], [8.254, 9.442, 18.286], [6.426, 9.26, 21.816], [8.374, 6.399, 15.633], [3.024, 8.319, 17.983], [6.423, 4.013, 21.817], [3.142, 0.323, 17.997], [8.176, 3.687, 23.628], [8.175, 8.938, 23.629], [4.673, 5.127, 22.111], [2.7, 9.511, 14.103], [1.192, 0.171, 19.863], [9.916, 1.684, 19.558], [9.924, 9.261, 21.813], [1.182, 1.245, 23.576], [8.174, 10.376, 22.103], [2.912, 1.638, 19.517], [4.73, 9.433, 18.371], [1.164, 4.232, 18.224], [9.927, 1.286, 21.622], [4.676, 1.245, 23.575], [2.922, 4.014, 21.818], [6.192, 3.785, 14.231], [1.191, 2.72, 19.704], [4.676, 10.375, 22.104], [4.756, 0.172, 19.977], [1.173, 3.685, 23.636], [5.972, 5.83, 17.74], [0.083, 5.888, 17.447], [6.425, 6.537, 21.626], [2.924, 7.791, 23.208], [8.183, 5.4, 19.751], [2.924, 2.538, 23.203], [4.633, 4.261, 18.154], [9.925, 2.54, 23.204], [4.711, 7.967, 19.807], [1.292, 9.433, 18.206], [1.17, 8.938, 23.63], [1.174, 5.125, 22.11], [10.024, 6.835, 19.332], [6.398, 0.532, 17.866], [2.927, 1.291, 21.616], [8.118, 0.141, 19.952], [2.981, 6.846, 19.517], [4.67, 3.685, 23.632], [6.434, 6.84, 19.436], [4.126, 3.847, 14.22], [9.928, 4.01, 21.817], [8.168, 1.248, 23.573], [1.038, 5.351, 19.919], [1.181, 6.497, 23.58], [1.173, 10.377, 22.102], [4.442, 4.283, 16.088], [2.929, 6.541, 21.623], [2.923, 9.265, 21.821], [9.924, 6.537, 21.626], [8.176, 6.497, 23.581], [1.222, 7.89, 19.728], [6.415, 1.673, 19.545], [6.423, 1.287, 21.617], [4.676, 8.934, 23.629], [6.426, 7.789, 23.208], [9.728, 3.398, 18.233], [8.134, 9.791, 16.247], [9.925, 7.793, 23.205], [4.723, 5.412, 19.962], [4.626, 2.716, 19.609], [6.423, 2.54, 23.201], [8.177, 5.127, 22.108], [4.675, 6.494, 23.585], [10.017, 8.447, 17.982], [6.623, 3.334, 18.17], [10.352, 4.697, 14.771], [6.79, 0.411, 16.096], [7.256, 2.556, 13.687], [6.476, 5.64, 15.572], [10.107, 6.284, 15.616], [6.442, 8.433, 18.034], [0.512, 7.743, 14.809], [9.735, 0.569, 17.936], [0.821, 2.405, 15.714], [4.616, 10.37, 13.626], [1.198, 10.21, 16.335], [8.152, 3.915, 18.835], [3.931, 1.847, 14.246], [8.25, 7.854, 19.653], [5.223, 10.298, 15.612], [4.965, 6.139, 13.889], [6.713, 5.399, 12.011], [9.828, 0.584, 15.685], [8.158, 2.642, 20.059], [2.707, 1.248, 16.054]]}, "structure_after_r2SCAN": {"cell_angstrom": [10.5, 10.5, 29.0], "elements": "O Si O Si O O O O O O Si O Si O O O O Si O Si O O O Si O O Si O O O O Si Si Si O O Si O Si O O O O O O O Si Si Si O Si O Si Si O Si O O O O Si O Si Si O O O O O O Si O O Hf O O O O O O O Hf O O Hf O O Hf Hf Hf Hf O O O O O Hf O O O O O Hf O Hf Hf Hf O Hf O Hf Hf O O O Hf O Hf Hf O O O O Hf O O O O O O Hf O O Hf O O Hf O O Hf Hf O O O O Al Al Y Al O O O O Y O Al O O O O O Y O Y", "tags": "10001100010110110101101110011001111100011100111000100111100001000000010011211212221112221112221121211221212112211211211221221222211222112112221111111111111111111111", "positions_angstrom": [[1.815, 3.315, 10.378], [8.499, 0.38, 6.587], [6.005, 5.307, 8.18], [9.253, 5.872, 7.122], [6.341, 1.283, 12.58], [6.902, 3.633, 10.078], [2.183, 1.842, 8.368], [8.112, 10.235, 8.03], [0.698, 2.908, 6.448], [6.181, 8.922, 9.31], [9.8, 2.844, 7.295], [8.972, 5.226, 10.539], [1.058, 2.057, 9.56], [5.594, 0.103, 7.561], [2.054, 3.701, 13.389], [8.8, 0.472, 11.761], [1.512, 9.627, 8.037], [6.472, 8.205, 10.71], [10.091, 1.973, 8.631], [9.16, 6.753, 10.012], [4.211, 4.125, 9.609], [7.318, 10.379, 5.575], [6.78, 0.84, 10.022], [2.994, 4.448, 10.622], [6.51, 9.435, 11.828], [7.854, 5.862, 6.29], [1.434, 7.113, 6.273], [0.262, 9.897, 13.037], [2.573, 8.328, 10.024], [1.994, 0.681, 6.008], [9.397, 4.352, 7.661], [1.272, 8.651, 13.679], [10.372, 0.733, 12.17], [0.661, 3.335, 14.095], [2.803, 5.154, 17.626], [5.214, 7.259, 11.114], [5.011, 2.874, 6.372], [5.503, 6.865, 6.072], [4.252, 7.87, 6.08], [7.961, 7.616, 10.668], [1.778, 7.717, 12.408], [0.733, 1.02, 10.797], [9.069, 6.907, 8.386], [4.816, 9.271, 5.364], [0.074, 7.366, 10.464], [2.205, 5.831, 10.52], [5.248, 6.008, 12.196], [2.5, 8.381, 8.428], [2.096, 2.129, 6.764], [8.59, 2.023, 6.565], [1.629, 7.293, 10.895], [5.71, 4.23, 5.791], [5.738, 3.947, 9.056], [7.77, 4.383, 11.256], [7.604, 1.642, 14.928], [7.209, 0.436, 11.539], [8.243, 3.289, 12.302], [1.685, 7.072, 7.892], [0.053, 6.23, 6.154], [9.991, 10.393, 6.281], [1.025, 9.971, 6.506], [4.049, 4.796, 11.955], [6.66, 10.376, 8.743], [6.28, 5.552, 6.578], [3.852, 8.416, 7.547], [5.303, 1.534, 5.49], [3.381, 3.003, 6.338], [5.571, 2.79, 7.917], [1.128, 8.597, 5.678], [-0.034, 1.974, 13.247], [5.718, 0.02, 5.938], [2.946, 6.941, 5.587], [2.832, 2.599, 17.338], [8.169, 9.193, 17.796], [6.34, 8.983, 21.328], [8.322, 6.295, 15.294], [2.939, 8.028, 17.473], [6.337, 3.737, 21.329], [3.066, 0.016, 17.511], [8.09, 3.41, 23.14], [8.089, 8.662, 23.141], [4.587, 4.851, 21.623], [2.643, 9.499, 13.984], [1.116, -0.095, 19.367], [9.832, 1.474, 19.121], [9.838, 8.985, 21.324], [1.096, 0.968, 23.088], [8.088, 10.1, 21.615], [2.862, 1.343, 19.044], [4.654, 9.147, 17.883], [1.109, 3.924, 17.688], [9.841, 1.01, 21.134], [4.59, 0.968, 23.087], [2.836, 3.738, 21.33], [6.058, 3.838, 13.838], [1.132, 2.453, 19.175], [4.59, 10.098, 21.616], [4.655, -0.106, 19.489], [1.087, 3.408, 23.148], [5.92, 5.534, 17.348], [0.018, 5.647, 17.021], [6.339, 6.261, 21.138], [2.838, 7.514, 22.719], [8.094, 5.138, 19.277], [2.838, 2.262, 22.715], [4.56, 3.972, 17.754], [9.839, 2.264, 22.716], [4.628, 7.701, 19.306], [1.224, 9.156, 17.735], [1.084, 8.662, 23.142], [1.088, 4.849, 21.622], [9.951, 6.57, 18.87], [6.316, 0.243, 17.452], [2.841, 1.015, 21.127], [8.006, -0.137, 19.486], [2.884, 6.561, 19.027], [4.584, 3.408, 23.143], [6.369, 6.599, 18.987], [4.024, 3.612, 13.883], [9.842, 3.734, 21.329], [8.082, 0.972, 23.085], [0.959, 5.082, 19.428], [1.095, 6.221, 23.091], [1.087, 10.101, 21.614], [4.298, 4.108, 15.691], [2.843, 6.264, 21.135], [2.837, 8.989, 21.333], [9.838, 6.26, 21.138], [8.09, 6.22, 23.093], [1.145, 7.64, 19.243], [6.342, 1.407, 19.103], [6.337, 1.011, 21.129], [4.59, 8.658, 23.141], [6.34, 7.512, 22.72], [9.625, 3.152, 17.754], [8.077, 9.699, 15.743], [9.839, 7.517, 22.717], [4.609, 5.15, 19.493], [4.561, 2.447, 19.215], [6.337, 2.263, 22.713], [8.091, 4.85, 21.62], [4.589, 6.218, 23.097], [9.935, 8.208, 17.502], [6.527, 3.037, 17.704], [10.312, 4.652, 14.343], [6.711, 0.29, 15.719], [7.174, 2.579, 13.515], [6.388, 5.674, 15.243], [10.047, 6.166, 15.298], [6.367, 8.144, 17.487], [0.493, 7.618, 14.639], [9.57, 0.359, 17.533], [0.876, 2.526, 15.523], [4.564, 10.169, 13.279], [1.003, 10.123, 15.926], [8.049, 3.659, 18.352], [3.855, 1.663, 13.843], [8.168, 7.611, 19.165], [5.16, 10.157, 15.227], [5.046, 6.51, 13.676], [6.726, 5.449, 11.874], [9.693, 0.66, 15.405], [8.072, 2.407, 19.602], [2.64, 0.986, 15.628]]}, "run_times": ["melt and quench of 2 cells with the learned potential PET-MAD, 64 runs (164 atoms): 1,967 to 5,320 s each on 4 vCPUs (AMD EPYC, Intel Xeon).", "r²SCAN relaxation, 128 runs (164 atoms): 101 to 835 s each on 16 vCPUs (AMD EPYC, Intel Xeon).", "HSE06 single point, 4 runs (164 atoms): 487 to 615 s each on 16 vCPUs (AMD EPYC)."]}